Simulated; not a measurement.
{"formula": "HfTiO4", "space_group": "I-4m2", "property": "electric field gradients and quadrupole couplings", "method": {"name": "r²SCAN", "program": "dft", "known_error": "In our tests on 74 crystals, 83 quadrupole couplings of various elements lay typically 10% from the measured ones, and within 25% four times in five, though small ones can be far off."}, "notes": ["The gradients are for atoms at rest. Vzz is the tensor's principal value of largest size. A coupling is the size of eQVzz/h, for the isotope's tabulated quadrupole moment Q (Stone, IAEA, INDC(NDS)-0833, 2021). A site's number counts its element's sites in the structure's order.", "Spin–orbit coupling is left out, which can move the gradients at and beside Hf. In our tests it moved some heavy elements' by next to nothing, and Bi's in Bi₂Se₃ by over half.", "The remaining notes are on the crystal's structure and ground state.", "The gap in r²SCAN is typically 20 to 30% too narrow, by our tests."], "values": {"sites": {"Hf": {"Vzz_1e21_V_per_m2": 11.4, "asymmetry": 0.0, "isotope": "177Hf", "quadrupole_coupling_size_MHz": 925, "highest_NQR_line_MHz": 198}, "Ti": {"Vzz_1e21_V_per_m2": -0.75, "asymmetry": 0.0, "Vzz_axis": "along c (towards a neighbouring O)", "isotope": "49Ti", "quadrupole_coupling_size_MHz": 4.49, "highest_NQR_line_MHz": 0.962}, "O1": {"Vzz_1e21_V_per_m2": 2.85, "asymmetry": 0.25, "isotope": "17O", "quadrupole_coupling_size_MHz": 1.77, "highest_NQR_line_MHz": 0.524}, "O2": {"Vzz_1e21_V_per_m2": 0.47, "asymmetry": 0.32, "isotope": "17O", "quadrupole_coupling_size_MHz": 0.291, "highest_NQR_line_MHz": 0.086}}}, "structure": {"cell": {"a": 3.889, "c": 10.081}, "sites": [["Hf", "2a", 0, 0, 0], ["Ti", "2c", 0, 0.5, 0.25], ["O", "4e", 0, 0, 0.2131], ["O", "4f", 0, 0.5, 0.0546]], "relaxed_in": "r²SCAN", "starting_structure": "a calculated one from the Open Quantum Materials Database"}, "ground_state": {"method": "r²SCAN", "program": "dft", "energy_above_hull_meV_per_atom": 46, "magnetic_order": "none"}, "notes_on_the_results": {"notes": ["The remaining notes are on the crystal's structure and ground state.", "Another structure of this formula, one from the Materials Project in space group P1, lies 17 meV per atom below the crystal."]}, "run_times": {"this_property": ["r²SCAN single point with electric field gradients (6 atoms, 512 k-points): 7 s on 4 vCPUs (AMD EPYC)."]}}